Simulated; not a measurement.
{"formula": "TiNb3V", "space_group": "P2_1/m", "property": "Bader charges", "method": {"name": "r²SCAN, with Bader's analysis of the density", "program": "our DFT code", "known_error": "In our tests on over 100 crystals, our DFT code's and VASP's mean charges of an element differed by 0.01 e in the median, and by about 0.3 e at most, in perchlorates, where our DFT code's match a calculation with all the electrons."}, "notes": ["Sites are numbered by element in the order of the structure's list, and are given only where an element's atoms differ by 0.05 e or more.", "A Bader charge is not an oxidation state: in a salt it's usually smaller, and in an alloy it also counts how the atoms share the space.", "Our own script averages the atoms' charges, and gives any maximum of the density on a bond between two like atoms of a non-metal or metalloid to those atoms.", "Electrons between the atoms, as in an electride, count as an atom's unless the density has a maximum there.", "The remaining notes are on the crystal's structure and ground state.", "r²SCAN can give a metal moments that are too large, or that the real one lacks, and can choose the wrong order."], "caution": "The crystal's structure or ground state is in some doubt; see the notes after the results.", "structure": {"cell": {"a": 2.822, "b": 4.501, "c": 13.476, "beta": 92.39}, "sites": [["Ti", "2e", 0.2446, 0.25, 0.2561], ["Nb", "2e", 0.4183, 0.25, 0.8425], ["Nb", "2e", 0.6533, 0.25, 0.4497], ["Nb", "2e", 0.8455, 0.25, 0.0524], ["V", "2e", 0.0697, 0.25, 0.6479]], "relaxed_in": "r²SCAN", "starting_structure": "a calculated one from the Alexandria database"}, "values": {"mean_charges_e": {"Ti": 0.84, "Nb": -0.28, "V": 0.0}, "charges_of_unlike_sites_e": {"Nb1": -0.4, "Nb2": -0.32, "Nb3": -0.12}, "mean_basin_volumes_Å3": {"Ti": 12.4, "Nb": 19.3, "V": 15.3}}, "ground_state": {"method": "r²SCAN", "program": "our DFT code", "energy_above_hull_meV_per_atom": 48, "magnetic_order": "antiferromagnetic"}, "notes_on_the_results": {"notes": ["The remaining notes are on the crystal's structure and ground state.", "Against the structure on which the magnetic orders were first compared, the lowest one's relaxation strains the crystal by up to 1.2% and shifts atoms by up to 0.04 Å."]}, "run_times": {"this_property": ["Our DFT code, r²SCAN single point with Bader charges (20 atoms, 280 k-points, spin-polarised): 2.2 min on 16 vCPUs (AMD EPYC)."]}}